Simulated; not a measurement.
{"reaction": "[Mn(HO₂)₂(H₂O)₄]⁺ + HO₂⁻ ⇌ [Mn(HO₂)₂(H₂O₂)(OH)(H₂O)₂] + H₂O", "what": "Binding of HO₂⁻, to give Mn(III) with 3 × peroxide, at a net charge of 0", "ligand": {"name": "peroxide", "as_a_neutral_molecule": "H₂O₂", "SMILES_without_its_movable_protons,_and_with_its_donors_numbered": "[O-:1][O-:2]"}, "about": "An equilibrium in water at 25 °C and infinite dilution, of the sort that decides what wet etches, cleans and polishes dissolve and keep in solution. A complex here has one central atom, and is given in its lowest form found, with whatever number of bound waters that has. Ions and ligands are crossed to fill series, so many of these species would really precipitate, polymerise or react further, or form too slowly to be seen, and none of that is considered.", "series": ["Binding of HO₂⁻, to give M(III) with 3 × peroxide, at a net charge of 0", "Binding of L, with a charge of −1, to give Mn(III) with 3 × L, at a net charge of 0", "Binding of HO₂⁻, to give Mn(III) with n × peroxide, at a net charge of +3 − n"], "method": {"solvent": "There are two models of the water, both inside a continuum. The fuller one gives each solute 12 explicit outer waters, beyond any that are bound to its centre. The other has no outer waters. The continuum has no hydrogen bonds, and hydrates small or highly charged ions too weakly, so without outer waters a reaction that neutralises charge is often too favourable by many powers of ten.", "structures": "The learned potential OrbMol-v2, with a cheap continuum and corrections from DFT, searched the number of bound waters, the donors, the protons' places, the shape and the conformation. The lowest forms were then relaxed in B3LYP-D4 by PySCF, in C-PCM water with SMD's radii, with def2-SVP on H to F, def2-TZVP on heavier atoms (less the main groups' f functions), and diffuse functions on N, chalcogens and halogens. They were ranked by their free energy in ωB97M-V, the main method, less 8 kJ/mol for each bound water, which is our estimate of its gain from outer waters. The lowest was given outer waters, as were any close second and any likely form with one or two more bound waters, which may last only among outer ones. The lowest of those was then taken, by that method and the potential's vibrations, or by DFT's own where those were in doubt. It's used in every method. The model with no outer waters uses the form from which that cluster was begun, which needn't be its own lowest. Except under its clusters, a species is described below as it is with no outer waters.", "outer_waters": "The learned potential searched about 250 arrangements of the outer waters on that form, and B3LYP-D4 relaxed the whole of the likeliest cluster in which the solute keeps its protons and ligands. Its vibrations are from one-sided differences of DFT's forces, less the potential's estimate of their anharmonic error. A solute X has the chemical potential of X(H₂O)₁₂, less that of (H₂O)₁₂ at a twelfth of the liquid's concentration. One minimum so stands for the liquid's many arrangements. Bound waters may come off as it relaxes, which leaves more than 12 outer ones, and those further ones are subtracted at water's own chemical potential. The solute's conformation isn't searched again among the waters, so it may keep an inner hydrogen bond that they would really open. A free ligand, or an ion with only water's ligands, usually has the mean of two or three independent searches. Any CCSD(T) value with outer waters is ωB97M-V's, plus what CCSD(T) changes in the reaction without them, in which each proton is for this counted as H₃O⁺ less H₂O. There is none if a species has another form among the waters.", "free_energies": "All methods share the terms for nuclear motion: a rigid rotor with B3LYP-D4's unscaled harmonic vibrations, from differences of its forces, with Grimme's free-rotor entropy for modes under about 100 cm⁻¹. Small imaginary wavenumbers, which waters' nearly free turns often give, count as real. The terms include the spin's multiplicity and the symmetry number, which for a complex and its clusters is that of its donors on the nearest ideal polyhedron, halved if it's chiral and its ligand isn't. A linear complex has the whole molecule's, if that is larger. Other forms, conformers and orbital degeneracy aren't counted. Solutes are at 1 mol/L, and water is the pure liquid.", "stand_ins": "So it searched again, with a closed-shell element standing in for the centre, for the forms of [Mn(HO₂)₂(H₂O)₄]⁺, and for the forms of [Mn(HO₂)₂(H₂O₂)(OH)(H₂O)₂]. DFT relaxed both results with the real element, and the second was taken if it was clearly lower or a new form.", "energies": "Final energies are single points by PySCF, in the def2-TZVPD basis with density fitting, in SMD's continuum of water at 25 °C, with SMD18's radii for Br and I and at least 2 Å for each metal. Elements past Kr have def2's scalar-relativistic core potentials, and there is no other relativity, no spin–orbit coupling and no counterpoise correction. The second continuum is C-PCM, with 1.2 times the van der Waals radii (1.32 Å for H, and at least 2.4 Å for metals) and no surface tensions. The values in a vacuum are on the same structures. There most ions with two or more negative charges don't bind their last electrons, which only the basis holds in. Open shells are unrestricted. Several fillings of the centre's open shell were tried where its levels lie close.", "water": "With outer waters, a water molecule's chemical potential is the step from (H₂O)₁₂ to (H₂O)₁₃, by the means of about 16 searches of each. Without them, it's that of one molecule in the continuum, at 55.34 mol/L.", "properties": "Charges, spins and Wiberg's bond orders are of ωB97M-V's orbitals in SMD, in intrinsic atomic orbitals that are built on the free atoms' Hartree–Fock orbitals. The frontier levels are that calculation's too, where the lowest empty one is often a diffuse state, and the dipole is about the centre of mass.", "tests": "Of 464 species that were searched again with twice the starts, 13 came out over 14 kJ/mol lower with outer waters, which is 2.5 powers of ten in a constant, and 13 as much higher. The largest fall was 25 kJ/mol. Of 925 searches of outer waters on ions that had several, 1 ended over 25 kJ/mol above their middle one, or the lower of two. Such a stray is left out, but wouldn't be noticed in a complex with a ligand, which nearly always has only one. In 189 reactions with no outer waters, ωB97M-V/def2-QZVPPD was 2.9 kJ/mol from the main method on average (4.2% of their free energies' mean size). In 189 reactions with no outer waters, ωB97M-V by Psi4 was 0.9 kJ/mol from the main method on average (1.3% of their free energies' mean size).", "runs": "The runs below include those on rival forms, whose warnings needn't apply to the forms that are used."}, "results": [{"model": "with 12 outer waters", "equation": "[Mn(HO₂)₂(H₂O)₄]⁺ + HO₂⁻ ⇌ [Mn(HO₂)₂(H₂O₂)(OH)(H₂O)₂] + H₂O", "known_error": "Against 553 binding constants that were measured, or follow from measured constants, ωB97M-V's values with 12 outer waters were 2.5 powers of ten off on average (50% of their mean size), with a mean error of +1.8. The other methods' average misses were: PBE0-D3(BJ) 3.3, r²SCAN-D4 2.9, CCSD(T) 2.5 (on 131). Between like-charged cases that differ only in the ion or the ligand, the 2741 changes were off by 67% of their measured mean size, and 92% of the 1754 of a power of ten or more had the right sign. Within one oxidation state, the 2708 changes were off by 67% of their measured mean size, and 92% of the 1736 of a power of ten or more had the right sign. The check of ωB97M-V, whose marks were 2 powers of ten, 50% and 85%, was missed. For the 172 with a ligand that we class, like this one, as binding by two donors, the mean error was +2.3, with a standard deviation of 1.8. For the 47 with this case's charges, the mean error was +0.0, with a standard deviation of 2.1. For the 4 with this ion, the mean error was −0.1. Too few have this ligand to give an error for those.", "scatter": "Independent searches of one solute's outer waters scatter by about 6 kJ/mol, which here is a standard deviation of about 1.5 in the value.", "log₁₀ K of binding": {"ωB97M-V": 5.3, "PBE0-D3(BJ)": 5.3, "r²SCAN-D4": 4.8}, "agreement": "The 3 methods agree in sign, and span 0.5, or 9% of ωB97M-V's value. They share the structures and the model of the water, whose errors aren't in that spread."}, {"model": "with no outer waters", "equation": "[Mn(HO₂)₂(H₂O)₄]⁺ + HO₂⁻ ⇌ [Mn(HO₂)₂(H₂O₂)(OH)(H₂O)₂] + H₂O", "known_error": "Against 553 binding constants that were measured, or follow from measured constants, ωB97M-V's values with no outer waters were 9.3 powers of ten off on average (185% of their mean size), with a mean error of +9.3. The other methods' average misses were: PBE0-D3(BJ) 10.0, r²SCAN-D4 10.1, LC-ωPBE-D3(BJ) 10.4, CCSD(T) 9.1 (on 188). Between like-charged cases that differ only in the ion or the ligand, the 2741 changes were off by 121% of their measured mean size, and 93% of the 1754 of a power of ten or more had the right sign. Within one oxidation state, the 2708 changes were off by 120% of their measured mean size, and 93% of the 1736 of a power of ten or more had the right sign. The check of ωB97M-V, whose marks were 2 powers of ten, 50% and 85%, was missed. For the 172 with a ligand that we class, like this one, as binding by two donors, the mean error was +9.8, with a standard deviation of 4.6. For the 47 with this case's charges, the mean error was +7.4, with a standard deviation of 4.2. For the 4 with this ion, the mean error was +18.1. Too few have this ligand to give an error for those.", "log₁₀ K of binding": {"ωB97M-V": 13.5, "PBE0-D3(BJ)": 13.8, "r²SCAN-D4": 14.2, "LC-ωPBE-D3(BJ)": 13.8}, "agreement": "The 4 methods agree in sign, and span 0.7, or 5% of ωB97M-V's value. They share the structures and the model of the water, whose errors aren't in that spread.", "in_another_continuum": {"ωB97M-V in C-PCM": 19.8}}], "free_energy's_parts_kJ_per_mol": {"ωB97M-V energy in a vacuum": -618.2, "ωB97M-V SMD solvation": 524.9, "B3LYP-D4 nuclear motion, with spin and symmetry": 16.1, "total with no outer waters": -77.2, "ωB97M-V change to the model with outer waters": 46.9, "total with 12 outer waters": -30.3}, "species": [{"species": "[Mn(HO₂)₂(H₂O)₄]⁺", "spin": "quintet", "spins_tried": ["quintet"], "ωB97M-V_⟨S²⟩": 6.091, "coordination_number": 6, "shape": "octahedral", "opposite_each_other": ["H₂O and H₂O", "H₂O and O of HO₂", "H₂O and O of HO₂"], "bonds_to_the_centre": [{"donor": "O of HO₂", "B3LYP-D4_lengths_Å": [1.884, 1.887], "ωB97M-V_bond_orders": [0.57, 0.57]}, {"donor": "H₂O", "B3LYP-D4_lengths_Å": [2.057, 2.058, 2.268, 2.268], "ωB97M-V_bond_orders": [0.23, 0.23, 0.14, 0.14]}], "ωB97M-V_charges_e": {"Mn": 1.64, "HO₂, on average": -0.53, "H₂O, on average": 0.1}, "ωB97M-V_spin_on_the_centre": 3.98, "the_ligands'_movable_protons_are_on": {"O": 2}, "most_positive_proton": {"on": "O", "ωB97M-V_charge_e": 0.444, "B3LYP-D4_bond_length_Å": 0.973}, "ωB97M-V_levels_eV": {"highest filled": -9.491, "lowest empty": -1.016}, "ωB97M-V_dipole_D": 11.45, "ωB97M-V_SMD_solvation_energy_kJ_per_mol": -369.9, "B3LYP-D4_zero_point_energy_kJ_per_mol": 347.7, "symmetry_number": 2, "searched": {"relaxations by the learned potential": 352, "constitutions ranked by DFT": 42, "forms that DFT began to relax": 18}, "other_forms": [{"form": "[Mn(HO₂)(H₂O₂)(OH)(H₂O)₃]⁺", "spin": "quintet", "shape": "octahedral", "donors": {"O of HO₂": 1, "OH of H₂O₂": 1, "H₂O": 3, "OH": 1}, "the_ligands'_movable_protons_are_on": {"O": 2, "O, bound to the centre": 1}, "free_energy_above_it_with_no_outer_waters_kJ_per_mol": {"ωB97M-V": 15.2, "PBE0-D3(BJ)": 16.7, "r²SCAN-D4": 21.3, "LC-ωPBE-D3(BJ)": 14.8}}, {"form": "[Mn(HO₂)₂(H₂O)₃]⁺", "spin": "quintet", "shape": "square pyramidal", "donors": {"O of HO₂": 2, "H₂O": 3}, "the_ligands'_movable_protons_are_on": {"O": 2}, "free_energy_above_it_with_no_outer_waters_kJ_per_mol": {"ωB97M-V": 15.8, "PBE0-D3(BJ)": 11.2, "r²SCAN-D4": 14.8, "LC-ωPBE-D3(BJ)": 9.7}}], "its_clusters_with_outer_waters": [{"hydrogen_bonds_given_to_the_outer_waters": 8, "hydrogen_bonds_taken_from_them": 5, "ωB97M-V_charge_on_them_e": 0.36, "B3LYP-D4_bonds_to_the_centre_Å": {"O of HO₂": [1.897, 1.898], "H₂O": [2.016, 2.023, 2.266, 2.351]}, "ωB97M-V_chemical_potential_less_that_with_no_outer_waters_kJ_per_mol": -26.6}]}, {"species": "HO₂⁻", "spin": "singlet", "the_ligands'_movable_protons_are_on": {"O": 1}, "most_positive_proton": {"on": "O", "ωB97M-V_charge_e": 0.394, "B3LYP-D4_bond_length_Å": 0.971}, "ωB97M-V_most_negative_donor's_charge_e": -0.85, "ωB97M-V_levels_eV": {"highest filled": -8.121, "lowest empty": 1.699}, "ωB97M-V_dipole_D": 3.72, "ωB97M-V_SMD_solvation_energy_kJ_per_mol": -365.7, "B3LYP-D4_zero_point_energy_kJ_per_mol": 34.9, "symmetry_number": 1, "searched": {"relaxations by the learned potential": 88, "constitutions ranked by DFT": 1, "forms that DFT began to relax": 3}, "its_clusters_with_outer_waters": [{"hydrogen_bonds_given_to_the_outer_waters": 1, "hydrogen_bonds_taken_from_them": 5, "ωB97M-V_charge_on_them_e": -0.4, "ωB97M-V_chemical_potential_less_that_with_no_outer_waters_kJ_per_mol": -34.4}, {"hydrogen_bonds_given_to_the_outer_waters": 1, "hydrogen_bonds_taken_from_them": 5, "ωB97M-V_charge_on_them_e": -0.4, "ωB97M-V_chemical_potential_less_that_with_no_outer_waters_kJ_per_mol": -32.3}, {"hydrogen_bonds_given_to_the_outer_waters": 1, "hydrogen_bonds_taken_from_them": 4, "ωB97M-V_charge_on_them_e": -0.36, "ωB97M-V_chemical_potential_less_that_with_no_outer_waters_kJ_per_mol": -36.6}]}, {"species": "[Mn(HO₂)₂(H₂O₂)(OH)(H₂O)₂]", "spin": "quintet", "spins_tried": ["quintet"], "ωB97M-V_⟨S²⟩": 6.054, "coordination_number": 6, "shape": "octahedral", "opposite_each_other": ["H₂O and OH", "H₂O and OH of H₂O₂", "O of HO₂ and O of HO₂"], "bonds_to_the_centre": [{"donor": "O of HO₂", "B3LYP-D4_lengths_Å": [1.895, 1.917], "ωB97M-V_bond_orders": [0.51, 0.47]}, {"donor": "OH of H₂O₂", "B3LYP-D4_lengths_Å": [2.516], "ωB97M-V_bond_orders": [0.08]}, {"donor": "OH", "B3LYP-D4_lengths_Å": [1.895], "ωB97M-V_bond_orders": [0.51]}, {"donor": "H₂O", "B3LYP-D4_lengths_Å": [2.04, 2.258], "ωB97M-V_bond_orders": [0.25, 0.15]}], "ωB97M-V_charges_e": {"Mn": 1.63, "H₂O₂": -0.07, "HO₂, on average": -0.61, "H₂O, on average": 0.09, "OH": -0.54}, "ωB97M-V_spin_on_the_centre": 3.9, "the_ligands'_movable_protons_are_on": {"O, bound to the centre": 1, "O": 3}, "most_positive_proton": {"on": "O", "ωB97M-V_charge_e": 0.435, "B3LYP-D4_bond_length_Å": 0.973}, "ωB97M-V_levels_eV": {"highest filled": -9.423, "lowest empty": -0.311}, "ωB97M-V_dipole_D": 11.47, "ωB97M-V_SMD_solvation_energy_kJ_per_mol": -179.8, "B3LYP-D4_zero_point_energy_kJ_per_mol": 327.0, "symmetry_number": 1, "searched": {"relaxations by the learned potential": 440, "constitutions ranked by DFT": 47, "forms that DFT began to relax": 19}, "other_forms": [{"form": "[Mn(HO₂)₃(H₂O)₃]", "spin": "quintet", "shape": "octahedral", "donors": {"O of HO₂": 3, "H₂O": 3}, "the_ligands'_movable_protons_are_on": {"O": 3}, "free_energy_above_it_with_no_outer_waters_kJ_per_mol": {"ωB97M-V": -4.3, "PBE0-D3(BJ)": -3.8, "r²SCAN-D4": -9.6, "LC-ωPBE-D3(BJ)": -2.6}}, {"form": "[Mn(HO₂)₃(H₂O)₂]", "spin": "quintet", "shape": "square pyramidal", "donors": {"O of HO₂": 3, "H₂O": 2}, "the_ligands'_movable_protons_are_on": {"O": 3}, "free_energy_above_it_with_no_outer_waters_kJ_per_mol": {"ωB97M-V": -4.5, "PBE0-D3(BJ)": -9.7, "r²SCAN-D4": -11.5, "LC-ωPBE-D3(BJ)": -10.0}}], "B3LYP-D4_harmonic_wavenumbers_cm⁻¹": "20i 49 68 71 93 110 112 127 137 155 164 182 209 233 239 246 272 296 300 347 359 372 390 410 429 456 516 544 560 568 744 761 838 926 928 946 1320 1335 1341 1483 1571 1587 3008 3561 3707 3718 3722 3752 3756 3789 3833", "B3LYP-D4_atoms_Å": "Mn 0.000 0.000 0.000; O -1.302 -0.357 -2.122; O -0.755 -1.573 -2.678; O 1.256 1.041 -1.007; O 0.998 2.463 -1.004; O -1.220 -1.098 0.948; O -1.871 -0.364 2.005; O 1.137 0.447 1.899; O 0.894 -1.536 -0.658; O -1.192 1.641 0.218; H -0.971 0.327 -2.733; H 0.712 2.630 -1.920; H -1.386 -0.652 2.799; H 0.590 0.642 2.677; H 1.747 1.198 1.820; H 0.800 -2.303 -0.072; H -0.033 -1.754 -1.997; H -1.562 1.749 1.112; H -0.642 2.425 0.001", "forms_compared_with_outer_waters": {"about": "Each is from its own search, and as DFT left it. Their free energies are by ωB97M-V and the learned potential's vibrations, and are unsure by about 10 kJ/mol. ", "forms": [{"form": "[Mn(HO₂)₂(H₂O₂)(OH)(H₂O)₂]", "spin": "quintet", "shape": "octahedral", "donors": {"OH of H₂O₂": 1, "O of HO₂": 2, "H₂O": 2, "OH": 1}, "the_ligands'_movable_protons_are_on": {"O, bound to the centre": 1, "O": 3}, "free_energy_kJ_per_mol": 0}, {"form": "[Mn(HO₂)₃(H₂O)₃]", "spin": "quintet", "shape": "octahedral", "donors": {"O of HO₂": 3, "H₂O": 3}, "the_ligands'_movable_protons_are_on": {"O": 3}, "free_energy_kJ_per_mol": 5}]}, "its_clusters_with_outer_waters": [{"hydrogen_bonds_given_to_the_outer_waters": 7, "hydrogen_bonds_taken_from_them": 8, "ωB97M-V_charge_on_them_e": 0.05, "B3LYP-D4_bonds_to_the_centre_Å": {"O of HO₂": [1.906, 1.916], "OH of H₂O₂": [2.52], "OH": [1.917], "H₂O": [2.007, 2.245]}, "ωB97M-V_chemical_potential_less_that_with_no_outer_waters_kJ_per_mol": -23.1}], "the_first_cluster's_B3LYP-D4_atoms_Å": "Mn 0.000 0.000 0.000; O -1.324 -0.539 -2.076; O -0.505 -1.529 -2.737; O 1.072 1.127 -1.118; O 0.635 2.485 -1.300; O -1.185 -1.174 0.921; O -1.337 -0.967 2.335; O 1.360 0.420 1.736; O 1.052 -1.440 -0.704; O -1.244 1.549 0.284; H -1.174 0.281 -2.625; H 0.145 2.413 -2.164; H -0.514 -1.381 2.709; H 1.441 -0.411 2.261; H 2.275 0.636 1.397; H 1.022 -2.254 -0.159; H 0.224 -1.642 -2.029; H -1.528 1.730 1.239; H -0.795 2.340 -0.083; O 3.699 -1.137 -1.001; H 4.125 -1.994 -0.851; H 2.717 -1.293 -0.892; O 3.006 0.754 -2.960; H 3.502 0.025 -2.537; H 2.275 0.902 -2.307; O 0.684 2.412 3.525; H 0.997 1.736 2.876; H 0.980 3.262 3.167; O -1.884 1.709 2.803; H -1.751 0.734 2.818; H -1.038 2.065 3.167; O 1.014 -0.033 -4.711; H 0.550 -0.701 -4.167; H 1.818 0.186 -4.180; O 3.430 3.098 -1.140; H 3.645 2.491 -1.873; H 2.451 3.118 -1.165; O 3.799 0.998 0.766; H 3.693 1.772 0.169; H 3.891 0.230 0.154; O 1.026 -3.769 0.927; H 0.069 -3.976 0.748; H 1.524 -4.585 0.774; O -1.618 -3.806 0.447; H -1.544 -2.832 0.607; H -1.772 -3.882 -0.523; O -2.011 -3.831 -2.318; H -1.585 -4.568 -2.781; H -1.470 -3.041 -2.548; O 1.079 -2.002 2.968; H 1.346 -2.348 3.832; H 1.157 -2.747 2.319; O -0.686 1.684 -3.500; H -1.313 2.159 -4.067; H -0.059 1.204 -4.104"}], "run_times": ["a search by a learned potential (OrbMol-v2, with a cheap continuum), with single points and forces by B3LYP-D4 in C-PCM water in PySCF (19 atoms): 487 s on 8 vCPUs (AMD EPYC).", "relaxation of the likeliest forms by B3LYP-D4 in C-PCM water, in PySCF, 4 runs (19 atoms): 1,016 to 1,532 s each on 8 vCPUs (AMD EPYC, Intel Xeon).", "a search by a learned potential (OrbMol-v2, with a cheap continuum and a closed-shell stand-in for the centre), with single points and forces by B3LYP-D4 in C-PCM water in PySCF (19 atoms): 450 s on 8 vCPUs (AMD EPYC).", "a search by a learned potential (OrbMol-v2, with a cheap continuum), with single points by B3LYP-D4 in C-PCM water in PySCF, 2 runs (3 atoms): 18 to 51 s each on 8 vCPUs (AMD EPYC).", "relaxation of the likeliest forms by B3LYP-D4 in C-PCM water, in PySCF, 2 runs (3 atoms): 17 to 31 s each on 4 vCPUs (AMD EPYC).", "vibrations by B3LYP-D4 in C-PCM water, in PySCF, 2 runs (3 atoms): 5 to 7 s each on 4 vCPUs (AMD EPYC).", "def2-TZVPD single points in PySCF, in four functionals in SMD water, and in ωB97M-V also in C-PCM and a vacuum, 14 runs (3 to 19 atoms): 11 to 1,146 s each on 4 vCPUs (AMD EPYC, Intel Xeon).", "vibrations by B3LYP-D4 in C-PCM water, in PySCF, 6 runs (16 to 19 atoms): 243 to 523 s each on 16 vCPUs (AMD EPYC, Intel Xeon).", "a search of outer waters by a learned potential (OrbMol-v2, with a cheap continuum), 6 runs (39 to 55 atoms): 526 to 1,338 s each on 32 vCPUs (AMD EPYC).", "relaxation with outer waters by B3LYP-D4 in C-PCM water, in PySCF, 6 runs (39 to 55 atoms): 289 to 1,165 s each on 16 vCPUs (AMD EPYC, Intel Xeon).", "vibrations with outer waters by B3LYP-D4 in C-PCM water, in PySCF, 10 runs (39 to 55 atoms): 663 to 3,453 s each on 32 vCPUs (AMD EPYC, Intel Xeon).", "def2-TZVPD single points in PySCF, in three functionals in SMD water, 3 runs (55 atoms): 1,130 to 1,254 s each on 32 vCPUs (AMD EPYC, Intel Xeon).", "def2-TZVPD single points in PySCF, in three functionals in SMD water, 3 runs (39 atoms): 1,070 to 1,214 s each on 8 vCPUs (AMD EPYC).", "a search by a learned potential (OrbMol-v2, with a cheap continuum), with single points and forces by B3LYP-D4 in C-PCM water in PySCF (22 atoms): 600 s on 16 vCPUs (AMD EPYC).", "a search by a learned potential (OrbMol-v2, with a cheap continuum and a closed-shell stand-in for the centre), with single points and forces by B3LYP-D4 in C-PCM water in PySCF (19 atoms): 398 s on 16 vCPUs (AMD EPYC)."]}